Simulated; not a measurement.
{"formula": "LiSrAlF6", "space_group": "P-31c", "property": "phonon spectrum", "method": {"name": "harmonic phonons by finite displacements in r²SCAN", "program": "The DFT code for the forces and phonopy 4.13 for the interpolation, with our own scripts for the force constants and sums", "known_error": "In our tests of r²SCAN on insulators without moments, the highest optical frequency at Γ, without any longitudinal shift, was typically 1.3% from the measured one (91 crystals) and the entropy at 298 K 1.2% (62), with nine in ten within about 6 and 4%, but one soft polar mode was 30% too low."}, "notes": ["The force constants are from frozen waves at 4 distinct wavevectors, on a superlattice that is at least 10 Å across.", "The LO–TO splitting is from Born charges and ε∞ found by perturbation theory with r²SCAN.", "The optical frequencies at Γ are without the shift of the longitudinal modes.", "The sums over the modes are given whether or not the crystal survives to each temperature, and leave out anharmonicity and thermal expansion.", "An instability between the calculated wavevectors could be missed, as could a weak one to a uniform strain.", "The Debye temperature is that of a Debye spectrum with the same mean frequency, and can lie far from the usual one, which rests on the sound waves.", "The dispersion's lines are in the reciprocal axes of the conventional cell, and run from Γ up to the wave that doubles the primitive cell. A point with * is interpolated, which is least sure for the lowest branches, and can make a real mode imaginary. At ζ = 0 the longitudinal modes have their shift for that direction.", "The remaining notes are on the crystal's structure and ground state.", "The gap of a halide in r²SCAN is typically 25 to 35% too narrow, by our tests."], "values": {"has_imaginary_modes": false, "highest_frequency_cm-1": 709, "optical_frequencies_at_gamma_cm-1": [83, 83, 93, 93, 94, 109, 118, 118, 146, 146, 155, 155, 173, 236, 236, 237, 237, 237, 237, 246, 250, 287, 288, 313, 313, 319, 319, 366, 366, 366, 366, 377, 386, 397, 406, 406, 409, 415, 415, 439, 439, 439, 439, 558, 562, 576, 576, 583, 583, 594, 707], "highest_longitudinal_frequency_at_gamma_cm-1": 709, "frequencies_at_zone_boundary_cm-1": {"M": [24, 51, 52, 82, 95, 99, 102, 109, 120, 127, 138, 142, 151, 174, 183, 195, 212, 213, 227, 230, 231, 237, 249, 254, 301, 302, 304, 304, 311, 314, 346, 348, 364, 364, 384, 386, 388, 392, 420, 424, 427, 429, 459, 462, 465, 474, 564, 569, 583, 587, 596, 597, 621, 662], "L": [52, 52, 78, 78, 91, 91, 102, 102, 120, 120, 134, 134, 167, 167, 190, 190, 215, 215, 227, 227, 235, 235, 250, 250, 302, 302, 304, 304, 312, 312, 347, 347, 364, 364, 388, 388, 390, 390, 412, 412, 434, 434, 460, 460, 472, 472, 565, 565, 582, 582, 596, 596, 644, 644], "A": [55, 55, 55, 55, 81, 81, 105, 105, 105, 105, 138, 138, 153, 153, 153, 153, 236, 236, 236, 236, 241, 241, 266, 266, 295, 295, 316, 316, 316, 316, 366, 366, 366, 366, 382, 382, 409, 409, 410, 410, 410, 410, 439, 439, 439, 439, 560, 560, 579, 579, 579, 579, 708, 708]}, "dispersion_cm-1": {"(ζ, 0, 0)": {"ζ = 0": [0, 0, 0, 83, 83, 93, 94, 103, 109, 118, 119, 146, 146, 155, 173, 176, 236, 236, 237, 237, 237, 242, 246, 250, 287, 288, 313, 319, 319, 319, 366, 366, 366, 377, 384, 387, 397, 406, 409, 415, 415, 438, 439, 439, 439, 461, 558, 562, 576, 583, 583, 594, 674, 707], "ζ = 1/4*": [28, 64, 73, 80, 94, 95, 96, 96, 113, 116, 122, 131, 148, 169, 171, 181, 225, 227, 229, 233, 237, 241, 247, 253, 293, 294, 313, 315, 317, 319, 357, 358, 365, 366, 386, 389, 389, 391, 411, 414, 423, 438, 451, 453, 458, 467, 562, 564, 582, 586, 591, 604, 652, 669], "ζ = 1/2": [24, 51, 52, 82, 95, 99, 102, 109, 120, 127, 138, 142, 151, 174, 183, 195, 212, 213, 227, 230, 231, 237, 249, 254, 301, 302, 304, 304, 311, 314, 346, 348, 364, 364, 384, 386, 388, 392, 420, 424, 427, 429, 459, 462, 465, 474, 564, 569, 583, 587, 596, 597, 621, 662]}, "(ζ, ζ, 0)": {"ζ = 0": [0, 0, 0, 83, 83, 93, 94, 103, 109, 118, 119, 146, 146, 155, 173, 176, 236, 236, 237, 237, 237, 242, 246, 250, 287, 288, 313, 319, 319, 319, 366, 366, 366, 377, 384, 387, 397, 406, 409, 415, 415, 438, 439, 439, 439, 461, 558, 562, 576, 583, 583, 594, 674, 707], "ζ = 1/3*": [68, 68, 77, 77, 95, 95, 97, 113, 115, 115, 122, 139, 165, 172, 182, 182, 220, 220, 224, 224, 237, 237, 250, 251, 293, 294, 309, 309, 330, 330, 335, 335, 367, 375, 385, 385, 390, 400, 406, 406, 426, 426, 451, 451, 472, 492, 561, 561, 582, 582, 613, 614, 614, 649], "ζ = 1/2": [24, 51, 52, 82, 95, 99, 102, 109, 120, 127, 138, 142, 151, 174, 183, 195, 212, 213, 227, 230, 231, 237, 249, 254, 301, 302, 304, 304, 311, 314, 346, 348, 364, 364, 384, 386, 388, 392, 420, 424, 427, 429, 459, 462, 465, 474, 564, 569, 583, 587, 596, 597, 621, 662]}, "(0, 0, ζ)": {"ζ = 0": [0, 0, 0, 83, 83, 93, 93, 109, 118, 118, 120, 146, 146, 155, 155, 173, 236, 236, 237, 237, 237, 237, 246, 280, 288, 306, 313, 313, 319, 319, 366, 366, 366, 366, 377, 387, 406, 406, 408, 409, 415, 415, 439, 439, 439, 439, 558, 562, 576, 576, 583, 583, 707, 709], "ζ = 1/4*": [29, 29, 44, 74, 74, 98, 98, 102, 114, 114, 124, 149, 149, 155, 155, 159, 237, 237, 237, 237, 237, 245, 249, 277, 289, 302, 314, 314, 318, 318, 366, 366, 366, 366, 378, 385, 407, 407, 408, 409, 413, 413, 439, 439, 439, 439, 559, 561, 577, 577, 582, 582, 708, 709], "ζ = 1/2": [55, 55, 55, 55, 81, 81, 105, 105, 105, 105, 138, 138, 153, 153, 153, 153, 236, 236, 236, 236, 241, 241, 266, 266, 295, 295, 316, 316, 316, 316, 366, 366, 366, 366, 382, 382, 409, 409, 410, 410, 410, 410, 439, 439, 439, 439, 560, 560, 579, 579, 579, 579, 708, 708]}}, "density_of_states": {"bin_width_cm-1": 40, "percent_of_modes": [1, 6, 11, 6, 6, 11, 4, 9, 5, 12, 8, 7, 1, 0, 10, 3, 2, 0]}, "mean_frequency_cm-1": 312, "mean_frequency_by_element_cm-1": {"Li": 370, "Sr": 137, "Al": 464, "F": 306}, "debye_temperature_of_the_mean_frequency_K": 599, "widest_gap_cm-1": 61, "branch_groups": [{"branches": 16, "range_cm-1": [0, 195], "kinetic_energy_percent": {"F": 61, "Sr": 31}}, {"branches": 8, "range_cm-1": [212, 280], "kinetic_energy_percent": {"F": 86}}, {"branches": 22, "range_cm-1": [287, 497], "kinetic_energy_percent": {"F": 69, "Li": 24}}, {"branches": 2, "range_cm-1": [558, 569], "kinetic_energy_percent": {"F": 92}}, {"branches": 6, "range_cm-1": [576, 709], "kinetic_energy_percent": {"Al": 57, "F": 39}}], "zero_point_energy_meV_per_atom": 58.1, "vibrational_free_energy_meV_per_atom": {"50 K": 58, "100 K": 56, "200 K": 45, "298 K": 26, "600 K": -70, "1000 K": -254}, "vibrational_entropy_J_per_K_mol_atoms": {"50 K": 1.9, "100 K": 6.1, "200 K": 14.8, "298 K": 22.2, "600 K": 37.7, "1000 K": 50.0}, "isochoric_heat_capacity_J_per_K_mol_atoms": {"50 K": 3.7, "100 K": 8.9, "200 K": 16.5, "298 K": 20.2, "600 K": 23.5, "1000 K": 24.4}, "isochoric_specific_heat_at_298_K_J_per_g_K": 0.77, "mean_on_site_force_constant_N_per_m": {"Li": 60, "Sr": 129, "Al": 403, "F": 132}, "rms_displacement_along_one_axis_at_298_K_Å": {"Li": 0.124, "Sr": 0.099, "Al": 0.091, "F": 0.128}, "rms_displacement_along_one_axis_at_0_K_Å": {"Li": 0.086, "Sr": 0.043, "Al": 0.047, "F": 0.066}, "rms_displacement_by_axis_at_298_K_Å": {"Li": {"c": 0.139, "perpendicular to c": 0.116}, "Sr": {"c": 0.082, "perpendicular to c": 0.106}, "Al": {"c": 0.096, "perpendicular to c": 0.088}, "F": {"c": 0.133, "perpendicular to c": 0.125}}}, "structure": {"cell": {"a": 5.06, "c": 10.293}, "sites": [["Li", "2c", "1/3", "2/3", 0.25], ["Sr", "2b", 0, 0, 0], ["Al", "2d", "2/3", "1/3", 0.25], ["F", "12i", 0.029, 0.3862, 0.6491]], "relaxed_in": "r²SCAN", "starting_structure": "a calculated one from the Materials Project"}, "ground_state": {"method": "r²SCAN", "program": "dft", "energy_above_hull_meV_per_atom": 0, "magnetic_order": "none"}, "notes_on_the_results": {"notes": ["The zone's boundary is listed only where a wave doubles the cell. The softest mode there has 50% of its kinetic energy on F and 44% on Sr, and moves the atoms mostly perpendicular to c. F moves furthest.", "The remaining notes are on the crystal's structure and ground state.", "The crystal's relaxation began in space group P2_1/c with 36 atoms in the primitive cell, and ended within 0.03 Å of the higher symmetry of space group P-31c."]}, "run_times": {"this_property": ["r²SCAN single point (18 atoms, 96 k-points): 11 s on 4 vCPUs (Intel Xeon).", "r²SCAN single point, 51 runs: from 7 s (18 atoms, 96 k-points) to 21 s (36 atoms, 48 k-points) on 16 vCPUs, summing to 12 min.", "r²SCAN DFPT permittivity and Born charges with their ground state (18 atoms, 48 k-points, further k-points of its own for the field's response): 11 s on 16 vCPUs (AMD EPYC).", "phonopy, phonon spectrum and thermal properties from given force constants (18 atoms): 5 s on 4 vCPUs (AMD EPYC).", "phonopy, phonon density of states from given force constants (18 atoms): 3 s on 4 vCPUs (AMD EPYC).", "phonopy, phonon dispersion from given force constants (18 atoms): 2 s on 4 vCPUs (AMD EPYC).", "Together these used 3.3 vCPU-hours."]}}